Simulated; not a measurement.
{"film": "amorphous InGaZnO₄", "defect": "one added H", "method": "Plane-wave PAW DFT in VASP 6.6.1, with the potentials In_d, Ga_d_GW, Zn, O and H, at 450 eV, in a periodic amorphous cell of about 72 metal atoms, made self-consistent at the one k-point (¼, ¼, ¼). Each run begins with a rough one in PBEsol, which in a charged cell gives a BRMIX warning, as it starts from neutral atoms. Every run is a single point at a structure that r²SCAN relaxed in our DFT code, in a cell that a learned potential had quenched. A defect's structure is a minimum from a search about one site. It needn't be the lowest there, nor its charge the stable one. The cell has one defect for about 100 O, and a uniform background cancels any charge. Its O are matched to the perfect film's by the least movement, which also names any vacant site, and a distance from the defect is from the nearest of that site and its H. r²SCAN and LAK are meta-GGAs, and HSE06 is a screened hybrid. A shift is a core electron's binding energy, as XPS sees it, less its element's mean in the perfect cell. An initial-state shift has no hole, and is that of the depth of r²SCAN's 1s level, for the metals too. A shift with the hole comes from the cost in total energy of taking an electron from one atom's O 1s, In 3d, Ga 2p or Zn 2p shell and out of the cell, while the valence electrons relax, without spin, and the atoms and the other core electrons are held. That cost less the 1s level's depth is set against its mean over eight O, or two atoms of that metal, drawn at random from the perfect cell, and the difference is added to the initial-state shift. A defect's cell is aligned with the perfect one on the levels of the half of the atoms that lie furthest from the defect. The atoms described are any hydroxyl's O, the nearest metal to any H on metal and, where electrons are trapped, the nearby metal or pair of metals whose spheres gain most s electrons in r²SCAN. Beside an H, those must also match the metals that hold the electrons in our DFT code. If that leaves no O or no metal, the most changed one is added, which is that within 4 Å whose 1s level the defect moves most, up or down. In, Ga and Zn count as bonded to O within 2.65, 2.35 and 2.5 Å, and to H within 2.45, 2.2 and 2.25, and H to O within 1.3.", "film's_making": "The film is modelled by 8 cubic, periodic and stoichiometric cells of 168 atoms, with no surface and no hydrogen of their own. A learned potential cooled each from a melt, at 10 K/ps from 1,900 to 700 K, at no pressure. r²SCAN relaxed the cells to zero pressure, though a cube keeps a shear stress of about 1 GPa, and aged them: it put a vacancy (neutral, and +2) or a proton at each O, or a hydride beside each metal atom, relaxed, undid that and relaxed again, and kept any form that was over 0.04 eV lower with no O–O or metal–metal bond. A wider search can still find lower ones. A sputtered or ALD film isn't made so, and its structure may differ.", "known_errors": "An initial-state shift can have the wrong sign beside a defect: in our first 450 or so defects, r²SCAN's hole added 0.4 to 1.0 eV at a hydroxyl, and took 0.3 to 1.0 eV from a metal with trapped electrons, 0.2 ± 0.1 from a hydride's metal and 0.1 ± 0.2 from an O beside a vacancy. Beside a charged defect that was alone, with no free carriers, the shifts would be roughly 0.2 eV higher for each positive charge and lower for each negative one, which can be 100% of them, and that isn't added. The few drawn atoms leave the zero of the shifts with a hole unsure by about 0.04 eV, or 8% of a shift of 0.5 eV. In five defects' cells, a cutoff of 600 eV or four k-points moved r²SCAN's shifts by at most 0.01 eV, or 2% of their mean size. Between gases, such shifts were within about 5% of those of PySCF with all electrons, though each metal had only two or three gases. No larger cell was tried, and no second code has repeated a film.", "lab_check": "Against hydroxyls' measured O 1s shifts in eight crystalline hydroxides and oxyhydroxides, r²SCAN's were 14% (0.16 eV) off on average, mostly too small, which passes our bar of 25%. LAK's and HSE06's were 12% off. In amorphous InGaZnO₄, ZnGa₂O₄ and ZnAl₂O₄, seven separations of O 1s from a metal's line, less the same in that metal's own oxide, were 92% (0.23 eV) off in r²SCAN, which misses that bar, though the sources themselves scatter by 0.1 to 0.3 eV. The shifts of metal–metal bonds in GaSe and InSe had the right sign and were 33% too small, but are too few for a test. No shift at a vacancy or a hydride was checked.", "series": "XPS shifts: added H atoms in amorphous InGaZnO₄", "cell": {"name": "cell 6, site 132", "atoms_with_no_defect": "In24 Ga24 Zn24 O96", "side_Å": 12.75, "film's_density_g/cm³": 5.84}, "charge": "−1", "hydrogen_is": "a hydroxyl", "atoms_within_4_Å_of_the_defect_or_described_below,_by_their_numbers_in_this_cell,_xyz_in_Å": "H 168: 0.00 0.00 0.00; O 151: -0.77 0.51 -0.37; O 86: 0.87 -0.99 1.05; Ga 45: -1.94 -1.03 -0.22; Zn 48: 0.26 0.44 2.27; Ga 34: 2.40 -1.14 0.01; Ga 46: 1.28 1.12 -2.16; In 16: 0.00 2.99 -0.04; O 76: 2.46 -0.32 -1.67; O 102: 1.92 2.22 -0.71; O 112: -2.12 -1.51 1.56; O 83: 0.89 2.30 1.84; O 81: 0.13 -0.02 -3.14; Zn 61: 2.68 1.70 1.04; O 132: 0.59 -2.61 -2.11; Zn 63: -1.06 -1.83 -2.68; O 113: -0.13 2.54 -2.30; Zn 54: 0.85 -2.54 2.44; O 114: -1.34 0.53 3.36; O 165: 3.47 -0.12 1.17; O 75: -3.58 -0.33 -0.77; In 2: -1.72 1.34 -2.99; Zn 55: 0.53 -3.64 -0.45; O 138: 2.49 -3.01 -0.25; Zn 70: 1.84 -1.52 -3.12; Zn 71: -2.55 -3.28 -1.13", "about_this_form": ["Its H is bonded as at charge +1, and metals nearby trap the two further electrons. Except in Ga-rich films with no In, such forms nearly always lie over their site's form at +1 in HSE06, even with the Fermi level at the conduction edge."], "atoms": [{"line": "O 1s of atom 151", "is": "a hydroxyl's O", "neighbours_(and_how_many_O_each_metal_has)": "Ga at 1.93 Å (3 O), In at 2.62 Å (6 O); H at 0.992 Å", "from_the_defect_Å": 0.99, "in_the_perfect_film": "Ga at 1.88 Å (5 O), Ga at 2.23 Å (6 O), In at 2.30 Å (6 O), In at 2.38 Å (6 O)", "moved_from_there_Å": 0.5, "initial-state_shift_in_r²SCAN_eV": 0.41, "of_which_the_change_from_the_perfect_film_eV": 0.49, "shift_with_the_hole_eV": {"r²SCAN": 0.77, "LAK": 0.93, "HSE06": 0.75}}, {"line": "Ga 2p of atom 45", "is": "a metal with a share of the trapped electrons", "neighbours": "O at 1.85, 1.86 and 1.93 Å; nearest metal Zn at 2.50 Å", "from_the_defect_Å": 2.21, "in_the_perfect_film": "O at 1.86, 1.88, 1.92, 2.00 and 2.24 Å; nearest metal Zn at 3.06 Å", "moved_from_there_Å": 0.67, "s_electrons_gained_in_r²SCAN": 0.12, "initial-state_shift_in_r²SCAN_eV": 0.11, "of_which_the_change_from_the_perfect_film_eV": 0.01, "shift_with_the_hole_eV": {"r²SCAN": -0.35, "LAK": -0.38, "HSE06": -0.38}}, {"line": "Zn 2p of atom 71", "is": "a metal with a share of the trapped electrons", "neighbours": "O at 1.97, 2.04 and 2.05 Å; nearest metal Ga at 2.50 Å", "from_the_defect_Å": 4.31, "in_the_perfect_film": "O at 1.94, 1.99, 1.99 and 1.99 Å; nearest metal Zn at 2.93 Å", "moved_from_there_Å": 0.11, "s_electrons_gained_in_r²SCAN": 0.08, "initial-state_shift_in_r²SCAN_eV": 0.94, "of_which_the_change_from_the_perfect_film_eV": 0.74, "shift_with_the_hole_eV": {"r²SCAN": 0.1, "LAK": 0.09, "HSE06": 0.07}}], "other_atoms_within_4_Å": {"columns": "the atom (and its neighbours), its distance from the defect in Å, its initial-state shift in r²SCAN, and the change in that from the perfect film, in eV", "rows": ["O 86 (GaZn2, was Ga2Zn2) 1.68 -0.17 -0.34", "Zn 48 (4 O) 2.33 -0.02 0.03", "Ga 34 (4 O) 2.66 0.18 -0.03", "Ga 46 (5 O, was 6 O) 2.75 0.11 0.09", "In 16 (6 O) 2.99 0.11 0.14", "O 76 (Ga2Zn) 2.99 0.20 0.10", "O 102 (In2GaZn) 3.03 0.21 0.15", "O 112 (InGa2) 3.03 -0.22 0.07", "O 83 (In2Zn2) 3.08 0.50 0.05", "O 81 (InGaZn3) 3.14 -0.08 -0.30", "Zn 61 (4 O) 3.34 0.55 0.06", "O 132 (InZn3, was GaZn3) 3.41 -0.74 -1.34", "Zn 63 (4 O) 3.41 0.16 0.01", "O 113 (In2Ga2) 3.43 0.36 0.35", "Zn 54 (4 O) 3.62 -0.33 -0.01", "O 114 (GaZn2) 3.66 -0.50 0.05", "O 165 (InGa2Zn) 3.66 0.34 -0.08", "O 75 (Ga2Zn) 3.67 -0.39 0.15", "In 2 (5 O, was 6 O) 3.70 0.07 0.15", "Zn 55 (4 O) 3.71 0.21 0.02", "O 138 (InGaZn2) 3.91 0.51 -0.20", "Zn 70 (5 O, was 4 O) 3.93 -0.01 -0.44"]}, "initial-state_shifts_in_r²SCAN_of_the_cell's_95_O_other_than_a_hydroxyl's": {"mean_change_from_the_perfect_film_of_the_12_within_4_Å_eV": -0.11, "greatest_eV": {"here": 0.8, "at_the_same_sites_in_the_perfect_film": 0.78}, "number_over_+0.8_eV": {"here": 0, "at_the_same_sites_in_the_perfect_film": 0}}, "rough_addition_to_the_shifts_beside_the_defect_if_it_were_alone,_with_no_background_or_free_carriers,_as_a_point_charge_in_the_film's_calculated_static_permittivity_eV": -0.2, "mean_seconds_for_one_hole_on_16_vCPUs,_with_the_last_two_starting_from_r²SCAN's_orbitals": {"the start in PBEsol": 272, "r²SCAN": 477, "LAK": 531, "HSE06": 2687}, "run_times": ["r²SCAN ground state, with core levels and field gradients, in VASP, 2 runs (168 to 169 atoms): 497 to 517 s each on 16 vCPUs (AMD EPYC, Intel Xeon).", "single points with a core hole in r²SCAN, then LAK, then HSE06, in VASP, 3 runs (169 atoms): 2,940 to 4,974 s each on 16 vCPUs (AMD EPYC, Intel Xeon).", "LAK ground state, with core levels and field gradients, in VASP (169 atoms): 766 s on 16 vCPUs (AMD EPYC).", "HSE06 ground state, with core levels and field gradients, in VASP (169 atoms): 2,465 s on 16 vCPUs (AMD EPYC)."]}